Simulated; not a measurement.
{"formula": "VRuPd", "space_group": "Cmc2_1", "property": "optical response and colour of a metal", "method": {"name": "r²SCAN", "program": "dft", "known_error": "In our tests on 21 metals, its reflectance near 633 nm missed the measured one by 4 percentage points in the median, but by 19 to 28 in copper, TiN and AuAl₂, and in an earlier test by 38 in VN."}, "notes": ["The spectrum is that of independent particles, without local fields or spin–orbit coupling. The free electrons' damping isn't calculated, but taken as 0.1 eV. The transitions between bands are smeared by 0.1 eV, and their lifetimes, which would smooth peaks and dips, are left out.", "A reflectance is a flat surface's at normal incidence, and the colour is that of its mirror reflection in daylight. They and ε are means over polarisations. The film is free-standing and has that mean ε, and the sunlight is AM1.5G. The sphere is far smaller than the wavelength, and a value for a range is a mean over photon energy.", "The lowest plasmon is taken as the first energy at which ε₁ rises through zero with an ε₂ under 2, or under 5 if that zero is sharp. The strongest peak of energy loss can lie far higher. Over 8 eV ε₁ often grazes zero, so the plasmon can be many eV wide, and another zero could have counted. Its energy hasn't been tested against measurement."], "values": {"unscreened_plasma_energy_of_free_electrons_eV": 4.54, "least_unscreened_plasma_energy_over_polarisations_eV": 3.44, "polarisation_of_plasmon_and_onset": "along c", "lowest_plasmon_eV": 10.07, "interband_onset_eV": null, "reflectance_percent": {"450 nm": 63, "550 nm": 63, "633 nm": 65, "650 nm": 65}, "permittivity_at_633_nm": {"ε1": -3.2, "ε2": 40}, "interband_ε2": {"0.5 eV": 88, "0.75 eV": 63, "1 eV": 55, "1.25 eV": 54, "1.5 eV": 49, "2 eV": 38, "3 eV": 27, "5 eV": 9.5}, "plasmonic_quality_−ε1/ε2_at_633_nm": 0.08, "colour_CIELAB": {"L*": 84, "a*": 1, "b*": 0, "C*": 1}, "sunlight_absorbed_by_an_opaque_piece_percent": 34, "daylight_through_a_10_nm_film_percent": 11, "width_of_hyperbolic_range_eV": 0.0, "absorption_of_a_small_sphere_in_water_um2_per_um3": {"400 to 700 nm": 8.1, "700 to 1350 nm": 2.8}, "mean_interband_ε2_from_800_to_2500_nm": 60}, "structure": {"cell": {"a": 2.931, "b": 12.881, "c": 4.415}, "sites": [["V", "4a", 0, 0.0856, 0], ["Ru", "4a", 0, 0.4311, 0.0025], ["Pd", "4a", 0, 0.2518, 0.6453]], "relaxed_in": "r²SCAN", "starting_structure": "a calculated one from the Alexandria database"}, "ground_state": {"method": "r²SCAN", "program": "dft", "energy_above_hull_meV_per_atom": 78, "magnetic_order": "none"}, "notes_on_the_results": {"notes": ["The free electrons' plasma energy is 4.54 eV (4.9 along a, 3.4 along b and 5.1 along c). The plasmon is given for light polarised along c, where the crystal conducts best. That polarisation's ε₁ first rises through zero at 0.75 eV, but with an ε₂ of 52 that is too damped to count as a plasmon. The lowest zero that is sharp, or has little loss, is the plasmon at 10.07 eV.", "For light polarised along c, the ε₂ of the transitions between bands is already over 1 at 0.3 eV, the lowest energy that is looked at, so no onset is given. A clear window, in which it stays under 1 just above the plasmon, is looked for only where the plasmon lies under 5 eV.", "At 633 nm, depending on the polarisation, it reflects 68% along a, 63% along b and 64% along c, a contrast of 5 points.", "The absorption of a small sphere of it in water has no strong, clear peak between 0.5 and 5 eV, but rises to 45 μm² per μm³ by 5 eV. The sphere's plasmon needs ε₁ near −3.5 and a small ε₂.", "From 1.44 eV to 1.95 eV, ε₁ is negative for one polarisation and positive for another, and that is the widest of several such stretches. But to count as hyperbolic it has to be larger in size than ε₂ in both, and no such range is 0.05 eV wide. Within that stretch it comes nearest at 1.72 eV, where ε is −2.4 + 49i along a, 4.4 + 40i along b and −4.7 + 42i along c."]}, "run_times": {"this_property": ["r²SCAN single point with independent-particle optics (6 atoms, 750 k-points, 107 bands, k·p interpolation between the k-points): 1.7 min on 4 vCPUs (AMD EPYC)."]}}